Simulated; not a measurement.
{"title": "Hydrogen abstraction by a radical, on β-Si₃N₄(0001) with 6.0 NH₂ and 6.0 NH per nm²: first SiH₂Cl₂ binds at N–H and loses Cl as HCl; and in this step the radical H takes a hydrogen from the grafted group's central atom", "sort": "hydrogen abstraction by a radical", "process": "Steps of this sort occur in a plasma's half-cycle of atomic layer deposition. These molecules and this surface are one of many combinations that were calculated for comparison, and need not be a working process.", "equation": "N–SiH₂Cl* + H → N–SiHCl* + H₂", "notation": "A star marks what is bound to the surface. The atoms before a grafted atom count the surface's hydrogens that its ligands have taken, and it may be bonded to more.", "surface": "β-Si₃N₄(0001) with 6.0 NH₂ and 6.0 NH per nm², carrying the product of N–H* + SiH₂Cl₂ → N–SiH₂Cl* + HCl. Its Si atom is bonded to one NH of the face's own", "molecules": ["SiH₂Cl₂, dichlorosilane (DCS)", "H, hydrogen atom", "H₂, hydrogen"], "series": [{"series": "on several surfaces: first SiH₂Cl₂ binds at X–H and loses Cl as HCl; and in this step the radical H takes a hydrogen from the grafted group's central atom", "what_changes": "the surface", "here": "β-Si₃N₄(0001) with 6.0 NH₂ and 6.0 NH per nm²"}, {"series": "on β-Si₃N₄(0001) with 6.0 NH₂ and 6.0 NH per nm²: first a precursor of Si binds at N–H and loses Cl as HCl; and in this step the radical H takes a hydrogen from the grafted group's central atom", "what_changes": "the rest of the precursor", "here": "SiH₂Cl₂"}, {"series": "on β-Si₃N₄(0001) with 6.0 NH₂ and 6.0 NH per nm²: first SiH₂Cl₂ binds at N–H and loses Cl as HCl; and in this step the radical R takes a hydrogen from the grafted group's central atom", "what_changes": "the radical R", "here": "H"}], "method": {"slab": "The slab was cut from the bulk crystal, with five atomic planes. Its lowest layers are held at the bulk's places, and their cut bonds are capped with H. Its top was annealed with the learned potential PET-MAD-S 1.6, and r²SCAN+rVV10 then chose among several forms. The cell has r²SCAN+rVV10's own lattice constants. The crystal's own narrow channels run straight through the slab, to its held back. For this record DFT relaxed all but the 60 held atoms of the slab's 162 (Si₄₆N₆₉H₄₆Cl), in a periodic cell of 13.16 by 13.16 Å at 120° (1.50 nm²) that is 25 Å high.", "dft": "Plane-wave PAW DFT in our DFT code, with a cutoff of 510 eV (around which the plane waves fade out), the Γ point alone, Gaussian smearing of 0.01 eV and a dipole correction. Each gas is one molecule in a box, at the same cutoff. Structures were converged on r²SCAN+rVV10's own forces, to 0.03 eV/Å unless a doubt says otherwise, by our optimiser, in which a learned potential only chooses the next point. Each energy is then a single point with a search for lower electronic states, magnetic ones included. The values in HSE06-D3(BJ), rev-vdW-DF2, RPBE and ωB97M-V are such single points on r²SCAN+rVV10's structures, and not those methods' own minima or saddles. RPBE has no dispersion term, so can put a state that dispersion binds, as it does a large adsorbed molecule, far too high.", "search": "The radical was set down by rule at the 2 most open sites, and the path was sought in DFT from there, with no wider search. Each saddle has a negative curvature in DFT, and was followed down on both sides. Another path, or another reaction altogether, may exist.", "clusters": "A value “on a cluster” is the slab's in ωB97M-V, plus the named method's less ωB97M-V's on H5ClNSi, which is cut from each structure around the reacting atoms, with H on its 1 cut bonds. A gas is its own cluster. Those runs are our DFT code's, all-electron and scalar-relativistic, with the functionals in x2c-TZVPPall with added diffuse functions, and with no counterpoise correction. CCSD(T) is on restricted Hartree–Fock orbitals, with a frozen core and frozen natural orbitals, in x2c-TZVPPall, and MP2 adds the step to x2c-QZVPPall with diffuse functions, without extrapolating. Whatever the cluster leaves out, such as most of a molecule's binding by dispersion, stays the hybrid's. As a test of the cut, the change from r²SCAN+rVV10 to ωB97M-V in the reaction energy differs by 0.01 eV between cluster and slab, or 1% of that value.", "zero_point_terms": "They are harmonic, from the vibrations of 7 atoms at and around the reacting bonds, with all the others held. Each is for r²SCAN+rVV10's own states, and needn't suit a method whose value is between others.", "warnings": "The optimiser's points go through the program's interface for dynamics, which can warn of a trajectory's energy whenever the search jumps to an unrelated structure. A real change of electronic state at a given structure shows against its single point, and is then listed as a doubt."}, "known_errors": ["This sort of step hasn't been checked against measurements. Where 17 of our saddles' energies from the gas were set against experiments, mostly for small molecules on silicon and metals, r²SCAN+rVV10 was off by 0.38 eV on average (70% of their mean size), and too low in 16. On the same structures the error was 0.30 eV (55%) in rev-vdW-DF2, 0.28 eV (51%) in RPBE.", "On our structures, mostly of non-metals, VASP's single points repeated 133 of r²SCAN+rVV10's barriers to 0.008 eV on average (1% of their mean size), and 159 reaction energies to 0.012 eV (1%). A finer k-mesh moved such values by under 0.01 eV on average (under 1%), and by 0.17 eV at most.", "Energies are electronic ones, extrapolated to no smearing, with no zero-point, thermal or entropy terms and no spin–orbit coupling. They hold for this slab and coverage, and the slab's size wasn't varied for this case."], "reacting_bonds": {"site_and_mechanism": "from a SiH₂ bonded to one Cl and one N", "bonds_to_form": ["H163–H161"], "bonds_to_break": ["Si159–H161"]}, "outcome": "One saddle was found on the path.", "values": [{"quantity": "barrier", "definition": "The energy of the saddle less that of the path's start. That minimum lies above the reactants apart in ωB97M-V, so there the rise from the gas is larger.", "eV": {"r²SCAN+rVV10": 0.02, "CCSD(T) on a cluster": 0.13, "HSE06-D3(BJ)": 0.05, "rev-vdW-DF2": 0.0, "RPBE": -0.04, "ωB97M-V": 0.1}, "agreement": "The slab's 4 methods with dispersion span 0.10 eV.", "zero_point_term_to_add_eV": {"r²SCAN+rVV10": -0.04}}, {"quantity": "saddle's energy from the gas", "definition": "The energy of the saddle less that of the reactants apart. It's negative where the saddle lies below the gas's level.", "eV": {"r²SCAN+rVV10": -0.09, "CCSD(T) on a cluster": 0.14, "HSE06-D3(BJ)": 0.04, "rev-vdW-DF2": -0.11, "RPBE": 0.08, "ωB97M-V": 0.16}, "agreement": "The slab's 4 methods with dispersion disagree on the sign, and span 0.27 eV. RPBE, without dispersion, has the opposite sign to r²SCAN+rVV10. CCSD(T) on a cluster has the opposite sign to r²SCAN+rVV10.", "zero_point_term_to_add_eV": {"r²SCAN+rVV10": -0.01}}, {"quantity": "reverse barrier", "definition": "The energy of the saddle less that of the path's end.", "eV": {"r²SCAN+rVV10": 0.61, "CCSD(T) on a cluster": 0.7, "HSE06-D3(BJ)": 0.65, "rev-vdW-DF2": 0.72, "RPBE": 0.85, "ωB97M-V": 0.67}, "agreement": "The slab's 4 methods with dispersion span 0.11 eV, or 18% of r²SCAN+rVV10's value.", "zero_point_term_to_add_eV": {"r²SCAN+rVV10": -0.09}}, {"quantity": "largest rise", "definition": "Each method's own largest rise from one state to a later one, between the reactants and the products, among the states that it calculated. In r²SCAN+rVV10 it's from the path's end to the products apart.", "eV": {"r²SCAN+rVV10": 0.05, "CCSD(T) on a cluster": 0.14, "HSE06-D3(BJ)": 0.07, "rev-vdW-DF2": 0.06, "RPBE": 0.12, "ωB97M-V": 0.16}, "agreement": "The slab's 4 methods with dispersion span 0.11 eV.", "zero_point_term_to_add_eV": {"r²SCAN+rVV10": -0.06}}, {"quantity": "adsorption energy", "definition": "The energy of the path's start less that of the reactants apart. It's negative where the gas binds, before it reacts. That state is only where the aimed path led, and no other place was searched.", "eV": {"r²SCAN+rVV10": -0.11, "CCSD(T) on a cluster": 0.01, "HSE06-D3(BJ)": -0.02, "rev-vdW-DF2": -0.11, "RPBE": 0.12, "ωB97M-V": 0.06}, "agreement": "The slab's 4 methods with dispersion disagree on the sign, and span 0.17 eV, or 155% of r²SCAN+rVV10's value. RPBE, without dispersion, has the opposite sign to r²SCAN+rVV10.", "zero_point_term_to_add_eV": {"r²SCAN+rVV10": 0.03}}, {"quantity": "reaction energy", "definition": "The energy of the products apart less that of the reactants apart. It's negative where the step releases energy. The surface after was relaxed from this path's end, and may not be in its lowest form.", "eV": {"r²SCAN+rVV10": -0.65, "CCSD(T) on a cluster": -0.5, "HSE06-D3(BJ)": -0.54, "rev-vdW-DF2": -0.78, "RPBE": -0.78, "ωB97M-V": -0.45}, "agreement": "The slab's 4 methods with dispersion agree on the sign, and span 0.33 eV, or 51% of r²SCAN+rVV10's value. RPBE, without dispersion, has the same sign as r²SCAN+rVV10.", "zero_point_term_to_add_eV": {"r²SCAN+rVV10": 0.02}}, {"quantity": "reaction energy before anything leaves", "definition": "The energy of the path's end less that of the reactants apart.", "eV": {"r²SCAN+rVV10": -0.69, "CCSD(T) on a cluster": -0.55, "HSE06-D3(BJ)": -0.61, "rev-vdW-DF2": -0.83, "RPBE": -0.77, "ωB97M-V": -0.51}, "agreement": "The slab's 4 methods with dispersion agree on the sign, and span 0.32 eV, or 46% of r²SCAN+rVV10's value. RPBE, without dispersion, has the same sign as r²SCAN+rVV10.", "zero_point_term_to_add_eV": {"r²SCAN+rVV10": 0.07}}, {"quantity": "desorption energy of what leaves", "definition": "The energy of the products apart less that of the path's end. It includes the surface's relaxation afterwards, and no barrier to it was searched for.", "eV": {"r²SCAN+rVV10": 0.05, "CCSD(T) on a cluster": 0.06, "HSE06-D3(BJ)": 0.07, "rev-vdW-DF2": 0.06, "RPBE": -0.01, "ωB97M-V": 0.06}, "agreement": "The slab's 4 methods with dispersion agree on the sign, and span 0.02 eV.", "zero_point_term_to_add_eV": {"r²SCAN+rVV10": -0.06}}], "rate_constants": {"about": "log₁₀ of rates in s⁻¹ over one saddle at one site, by harmonic transition-state theory. Each takes its method's energies, and r²SCAN+rVV10's quantum vibrations of the atoms that the zero-point terms cover, with those under 50 cm⁻¹ raised to that. The spread is that of the methods with dispersion. It isn't the whole error, since tunnelling, other paths, anharmonic motion and the other atoms' entropy are left out. None is given where a barrier is too low for the theory, or from a molecule that the method binds by under 3kT. They haven't been checked against measurements, and aren't rates of growth or etching.", "tables": [{"of": "From the gas over the saddle. It's for a free site and an ideal gas at 1 Torr, and holds while adsorbed molecules mostly desorb again. None is given where they would mostly fill the site.", "rates": [{"celsius": 100, "log10_per_second": {"r²SCAN+rVV10": null, "CCSD(T) on a cluster": 4.0, "HSE06-D3(BJ)": 5.4, "rev-vdW-DF2": null, "RPBE": 4.8, "ωB97M-V": 3.7}}, {"celsius": 200, "log10_per_second": {"r²SCAN+rVV10": null, "CCSD(T) on a cluster": 4.3, "HSE06-D3(BJ)": 5.5, "rev-vdW-DF2": null, "RPBE": 5.0, "ωB97M-V": 4.2}}, {"celsius": 300, "log10_per_second": {"r²SCAN+rVV10": null, "CCSD(T) on a cluster": 4.6, "HSE06-D3(BJ)": 5.5, "rev-vdW-DF2": null, "RPBE": 5.1, "ωB97M-V": 4.4}}, {"celsius": 400, "log10_per_second": {"r²SCAN+rVV10": null, "CCSD(T) on a cluster": 4.8, "HSE06-D3(BJ)": 5.6, "rev-vdW-DF2": null, "RPBE": 5.2, "ωB97M-V": 4.6}}]}]}, "notes": ["A separate search over sites and conformers found no product of this equation alone that lies more than 0.05 eV below this path's."], "states": {"about": "All of these are r²SCAN+rVV10's, unless a key names another method. An atom's number is its place in the cell, and a bonded neighbour is any atom within about 1.3 times the sum of the covalent radii, which at a saddle can be a mere contact. Energies count from the surface before the step, with any arriving gas far away. An imaginary wavenumber is from DFT's curvature along a direction that the optimiser's model gave, so its size is a lower limit. Stiff vibrations are the harmonic ones above 1300 cm⁻¹, of the atoms around the reacting bonds alone. Atoms' moments are Hirshfeld's. A slab's gap and edges are those of the whole thin slab at its k-points, surface states and underside included, so they aren't the material's own. Where a molecule has no bound empty level, its LUMO is a state of its box. The dipole is the whole cell's, and is positive where its positive end is on top.", "in_order": [{"state": "the surface before the step", "is": "a minimum", "lengths_Å": {"Si159–H161": 1.48}, "stiff_vibrations_per_cm": [2237, 2238, 3297], "bonded_neighbours_Å": {"Si159": "H161 1.48, H160 1.48, N134 1.68, Cl162 2.09", "H161": "Si159 1.48"}, "bader_charges_e": {"Si159": 2.97, "H161": -0.7}, "gap_eV": {"r²SCAN+rVV10": 3.99, "HSE06-D3(BJ)": 4.49}, "band_edges_from_the_vacuum_eV": {"r²SCAN+rVV10": {"highest_filled": -4.71, "lowest_empty": -0.71}, "HSE06-D3(BJ)": {"highest_filled": -5.3, "lowest_empty": -0.81}}, "dipole_e_Å": 0.38}, {"state": "the arriving gas", "is": "an atom of H", "bonded_neighbours_Å": {"H163": "none"}, "bader_charges_e": {"H163": 0.0}, "moments_muB": {"molecule": 1.0, "H163": 1.0}}, {"state": "the path's start", "is": "a minimum", "energy_eV": -0.11, "lengths_Å": {"H163–H161": 2.25, "Si159–H161": 1.48}, "stiff_vibrations_per_cm": [2217, 2239, 3303], "bonded_neighbours_Å": {"Si159": "H160 1.48, H161 1.48, N134 1.69, Cl162 2.09", "H161": "Si159 1.48", "H163": "none"}, "bader_charges_e": {"Si159": 2.96, "H161": -0.69, "H163": -0.02}, "moments_muB": {"cell": 1.0, "H163": 0.78}, "gap_eV": {"r²SCAN+rVV10": 1.76, "HSE06-D3(BJ)": 3.12}, "dipole_e_Å": 0.34}, {"state": "the saddle", "is": "a saddle", "energy_eV": -0.09, "lengths_Å": {"H163–H161": 1.41, "Si159–H161": 1.53}, "angles_deg": {"Si159–H161–H163": 148}, "imaginary_wavenumber_per_cm": 279, "stiff_vibrations_per_cm": [1778, 2220, 3247], "bonded_neighbours_Å": {"Si159": "H160 1.48, H161 1.53, N134 1.68, Cl162 2.08", "H161": "Si159 1.53", "H163": "none"}, "bader_charges_e": {"Si159": 2.92, "H161": -0.61, "H163": -0.05}, "moments_muB": {"cell": 1.0, "H163": 0.68, "Si159": 0.13}, "gap_eV": {"r²SCAN+rVV10": 1.94, "HSE06-D3(BJ)": 2.8}, "dipole_e_Å": 0.34}, {"state": "the path's end", "is": "a minimum", "energy_eV": -0.69, "lengths_Å": {"H163–H161": 0.74, "Si159–H161": 3.59}, "stiff_vibrations_per_cm": [2149, 3276, 4389], "bonded_neighbours_Å": {"Si159": "H160 1.49, N134 1.69, Cl162 2.09", "H161": "H163 0.74", "H163": "H161 0.74"}, "bader_charges_e": {"Si159": 2.22, "H161": 0.01, "H163": -0.01}, "moments_muB": {"cell": 1.0, "Si159": 0.67, "Cl162": 0.11}, "gap_eV": {"r²SCAN+rVV10": 2.14, "HSE06-D3(BJ)": 2.77}, "dipole_e_Å": 0.31}, {"state": "the surface after the step", "is": "a minimum", "stiff_vibrations_per_cm": [2150, 3277], "bonded_neighbours_Å": {"Si159": "H160 1.49, N134 1.69, Cl162 2.09"}, "bader_charges_e": {"Si159": 2.22}, "moments_muB": {"cell": 1.0, "Si159": 0.68, "Cl162": 0.11}, "gap_eV": {"r²SCAN+rVV10": 2.19, "HSE06-D3(BJ)": 2.79}, "band_edges_from_the_vacuum_eV": {"r²SCAN+rVV10": {"highest_filled": -4.8, "lowest_empty": -2.62}, "HSE06-D3(BJ)": {"highest_filled": -5.34, "lowest_empty": -2.55}}, "dipole_e_Å": 0.3}, {"state": "the leaving gas", "is": "a molecule of H₂", "lengths_Å": {"H163–H161": 0.74}, "stiff_vibrations_per_cm": [4431], "bonded_neighbours_Å": {"H161": "H163 0.74", "H163": "H161 0.74"}, "bader_charges_e": {"H161": 0.0, "H163": 0.0}, "homo_lumo_gap_eV": {"r²SCAN+rVV10": 10.91, "HSE06-D3(BJ)": 11.49}}]}, "structures": {"about": "Positions in Å of the reacting groups and the atoms that hold them, with the vacuum along +z. The slab is periodic in its plane, so two bonded atoms may be printed a cell apart. The minima and saddles are r²SCAN+rVV10's.", "the path's start": "N134 2.00 8.91 14.41; Si159 2.10 9.38 16.03; H160 3.00 10.54 16.22; H161 2.54 8.23 16.86; Cl162 0.29 10.00 16.86; H163 2.25 6.16 16.02", "the saddle": "N134 1.99 8.89 14.39; Si159 2.14 9.28 16.02; H160 3.15 10.33 16.28; H161 2.46 7.98 16.74; Cl162 0.39 10.01 16.90; H163 2.51 6.57 16.70", "the path's end": "N134 1.97 8.92 14.42; Si159 2.07 9.36 16.05; H160 2.17 10.85 16.17; H161 2.45 5.90 16.90; Cl162 0.36 8.82 17.13; H163 2.31 5.35 17.38"}, "run_times": ["search for the lowest product with the learned potential PET-MAD and D3(BJ), 2 runs (163 to 164 atoms): 324 to 816 s each on 16 vCPUs (AMD EPYC).", "first guesses at the step's saddles with the learned potential PET-MAD and D3(BJ) (164 atoms): 681 s on 16 vCPUs (AMD EPYC).", "relaxations with a learned potential, and not DFT (162 atoms): 44 s on one shared H100.", "checks of the proposed structures with the learned potential PET-MAD and D3(BJ) (164 atoms): 33 s on 8 vCPUs (AMD EPYC).", "r²SCAN+rVV10 relaxation in our DFT code, with the learned potential PET-MAD choosing the steps, 11 runs (159 to 162 atoms): 31 to 265 s each on 16 vCPUs (AMD EPYC, Intel Xeon).", "r²SCAN+rVV10 single point in our DFT code, with a search for lower electronic states, 14 runs (159 to 163 atoms): 38 to 440 s each on 16 vCPUs (AMD EPYC, Intel Xeon, Intel Xeon Platinum 8259CL).", "r²SCAN+rVV10 relaxation of a molecule in our DFT code, with the learned potential PET-MAD choosing the steps, 3 runs (1 to 5 atoms): 16 to 35 s each on 8 vCPUs (AMD EPYC).", "r²SCAN+rVV10 single point of a molecule in our DFT code, with a search for lower electronic states, 3 runs (1 to 5 atoms): 17 to 34 s each on 8 vCPUs (AMD EPYC).", "r²SCAN+rVV10 search for saddles and their ends in our DFT code, with the learned potential PET-MAD choosing the steps (163 atoms): 12,574 s on 16 vCPUs (AMD EPYC 9755).", "rev-vdW-DF2 single point of a molecule in our DFT code, with a search for lower electronic states, 2 runs (1 to 2 atoms): 10 to 12 s each on 8 vCPUs (AMD EPYC).", "RPBE single point of a molecule in our DFT code, with a search for lower electronic states, 2 runs (1 to 2 atoms): 7 to 8 s each on 8 vCPUs (AMD EPYC).", "HSE06-D3(BJ) single point of a molecule in our DFT code, with a search for lower electronic states, 2 runs (1 to 2 atoms): 8 to 25 s each on 8 vCPUs (AMD EPYC).", "ωB97M-V single point of a molecule in our DFT code, with a search for lower electronic states, 2 runs (1 to 2 atoms): 18 to 54 s each on 8 vCPUs (AMD EPYC, Intel Xeon).", "rev-vdW-DF2 single point in our DFT code, with a search for lower electronic states (162 atoms): 51 s on 16 vCPUs (AMD EPYC).", "RPBE single point in our DFT code, with a search for lower electronic states (162 atoms): 37 s on 16 vCPUs (AMD EPYC).", "HSE06-D3(BJ) single point in our DFT code, with a search for lower electronic states (162 atoms): 20 s on one H100.", "ωB97M-V single point in our DFT code, with a search for lower electronic states (162 atoms): 31 s on one H100.", "rev-vdW-DF2 single points on 4 structures in our DFT code, with a search for lower electronic states (163 atoms): 482 s on 16 vCPUs (Intel Xeon).", "RPBE single points on 4 structures in our DFT code, with a search for lower electronic states (163 atoms): 330 s on 16 vCPUs (Intel Xeon).", "HSE06-D3(BJ) single points on 4 structures in our DFT code, with a search for lower electronic states (163 atoms): 713 s on 16 vCPUs (Intel Xeon).", "ωB97M-V single points on 4 structures in our DFT code, with a search for lower electronic states (163 atoms): 102 s on one H100.", "r²SCAN+rVV10 force constants by finite differences in our DFT code, 5 runs (161 to 163 atoms): 561 to 1,448 s each on 16 vCPUs (AMD EPYC, Intel Xeon, Intel Xeon 6975P-C).", "r²SCAN+rVV10 force constants by finite differences in our DFT code, 2 runs (1 to 2 atoms): 24 to 41 s each on 8 vCPUs (AMD EPYC).", "single points of a molecule or a capped cluster in HSE06-D3(BJ), ωB97M-V, r²SCAN+rVV10, in a triple-zeta basis, in our DFT code, 7 runs (1 to 8 atoms): 3 to 9 s each on 8 vCPUs (AMD EPYC).", "CCSD(T) of a molecule or a capped cluster in a triple-zeta basis, with MP2 in a quadruple-zeta one, in our DFT code, 7 runs (1 to 8 atoms): 2 to 35 s each on 8 vCPUs (AMD EPYC)."]}